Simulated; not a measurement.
{"formula": "SrNi5Si2", "space_group": "Immm", "property": "optical response and colour of a metal", "method": {"name": "r²SCAN", "program": "dft", "known_error": "In our tests on 21 metals, its reflectance near 633 nm missed the measured one by 4 percentage points in the median, but by 19 to 28 in copper, TiN and AuAl₂, and in an earlier test by 38 in VN."}, "notes": ["The spectrum is that of independent particles, without local fields or spin–orbit coupling. The free electrons' damping isn't calculated, but taken as 0.1 eV. The transitions between bands are smeared by 0.1 eV, and their lifetimes, which would smooth peaks and dips, are left out.", "A reflectance is a flat surface's at normal incidence, and the colour is that of its mirror reflection in daylight. They and ε are means over polarisations. The film is free-standing and has that mean ε, and the sunlight is AM1.5G. The sphere is far smaller than the wavelength, and a value for a range is a mean over photon energy.", "The lowest plasmon is taken as the first energy at which ε₁ rises through zero with an ε₂ under 2, or under 5 if that zero is sharp. The strongest peak of energy loss can lie far higher. Over 8 eV ε₁ often grazes zero, so the plasmon can be many eV wide, and another zero could have counted. Its energy hasn't been tested against measurement."], "structure": {"cell": {"a": 3.631, "b": 6.557, "c": 9.4}, "sites": [["Sr", "2a", 0, 0, 0], ["Ni", "2d", 0.5, 0, 0.5], ["Ni", "8l", 0, 0.1857, 0.3422], ["Si", "4j", 0.5, 0, 0.2635]], "relaxed_in": "r²SCAN", "starting_structure": "a calculated one from the Alexandria database"}, "values": {"unscreened_plasma_energy_of_free_electrons_eV": 3.76, "least_unscreened_plasma_energy_over_polarisations_eV": 2.88, "polarisation_of_plasmon_and_onset": "along b", "lowest_plasmon_eV": 16.22, "interband_onset_eV": null, "reflectance_percent": {"450 nm": 51, "550 nm": 59, "633 nm": 62, "650 nm": 63}, "permittivity_at_633_nm": {"ε1": -7.8, "ε2": 17}, "interband_ε2": {"0.5 eV": 68, "0.75 eV": 51, "1 eV": 40, "1.25 eV": 30, "1.5 eV": 25, "2 eV": 16, "3 eV": 8.9, "5 eV": 5.0}, "plasmonic_quality_−ε1/ε2_at_633_nm": 0.45, "colour_CIELAB": {"L*": 81, "a*": 1, "b*": 7, "C*": 7}, "sunlight_absorbed_by_an_opaque_piece_percent": 38, "daylight_through_a_10_nm_film_percent": 30, "width_of_hyperbolic_range_eV": 0.0, "absorption_of_a_small_sphere_in_water_um2_per_um3": {"400 to 700 nm": 22, "700 to 1350 nm": 5.0}, "mean_interband_ε2_from_800_to_2500_nm": 41}, "ground_state": {"method": "r²SCAN", "program": "dft", "energy_above_hull_meV_per_atom": 79, "magnetic_order": "none"}, "notes_on_the_results": {"notes": ["The free electrons' plasma energy is 3.76 eV (3.4 along a, 4.7 along b and 2.9 along c). The plasmon is given for light polarised along b, where the crystal conducts best. That polarisation's ε₁ first rises through zero at 4.64 eV, but with an ε₂ of 5.1 that is too damped to count as a plasmon. The lowest zero that is sharp, or has little loss, is the plasmon at 16.22 eV.", "For light polarised along b, the ε₂ of the transitions between bands is already over 1 at 0.3 eV, the lowest energy that is looked at, so no onset is given. A clear window, in which it stays under 1 just above the plasmon, is looked for only where the plasmon lies under 5 eV.", "At 633 nm, depending on the polarisation, it reflects 58% along a, 67% along b and 61% along c, a contrast of 10 points by the unrounded values.", "The absorption of a small sphere of it in water has no strong, clear peak between 0.5 and 5 eV, but rises to 67 μm² per μm³ by 5 eV. The sphere's plasmon needs ε₁ near −3.5 and a small ε₂.", "From 4.01 eV to 5.25 eV, ε₁ is negative for one polarisation and positive for another, and that is the widest of several such stretches. But to count as hyperbolic it has to be larger in size than ε₂ in both, and no such range is 0.05 eV wide. Within that stretch it comes nearest at 4.65 eV, where ε is −2.1 + 4.6i along a, 0.01 + 5.1i along b and 1.9 + 4.1i along c."]}, "run_times": {"this_property": ["r²SCAN single point with independent-particle optics (8 atoms, 540 k-points, 270-point k-mesh for the optics, 121 bands, k·p interpolation between the k-points): 1.7 min on 4 vCPUs (AMD EPYC)."]}}